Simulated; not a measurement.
{"title": "SiCl₄(g) → SiCl₃* + Cl*, at an adatom and the nearest rest atom (bare Si and bare Si) on Si(111)-2×2 with adatoms", "sort": "dissociative adsorption", "process": "epitaxy on Si from the vapour, or its doping, pretreatment or contamination", "equation": "SiCl₄(g) → SiCl₃* + Cl*", "surface": "Si(111)-2×2 with adatoms: one adatom over a second-layer atom (the T4 site) and one rest atom in each 2×2 unit, as a model of the clean face's larger reconstruction. It is clean. The site is an adatom and the nearest rest atom (Si and Si), which are bare. In the equation, * marks a group on the surface.", "molecules": ["silicon tetrachloride"], "series": [{"series": "dissociative adsorption, as the reaction changes (crystal: Si; face: (111)-2×2 with adatoms; cover of the other sites: none; at an adatom and the nearest rest atom (bare Si and bare Si))", "what_changes": "the reaction", "here": "SiCl₄(g) → SiCl₃* + Cl*"}, {"series": "dissociative adsorption, as the crystal changes (reaction: SiCl₄(g) → SiCl₃* + Cl*; face: (111)-2×2 with adatoms; cover of the other sites: none; site: an adatom and the nearest rest atom)", "what_changes": "the crystal", "here": "Si, at an adatom and the nearest rest atom (bare Si and bare Si)"}], "method": {"slab": "The slab has 8 atomic layers, and was built at the bulk's r²SCAN+rVV10 lattice constants. Its lowest two layers are held, as is the underside's ending of H. The top's reconstruction and cover were chosen, and weren't tested against others. For this record DFT relaxed all but the 36 held atoms of the slab's 111 (Si₉₉H₁₂), in a periodic cell of 13.31 by 13.31 Å at 60° (1.54 nm²) that is 30 Å high. Any DFT that went into making the slab beforehand, as for its lattice constants, was done in our DFT code, another plane-wave PAW code.", "dft": "Plane-wave PAW DFT in VASP 6.6.1, with a cutoff of 500 eV, a 2×2 mesh of k-points shifted from Γ by 0.5 and 0.5 of a step, Gaussian smearing of 0.02 eV and a dipole correction. Each gas is one molecule in a box, at the same cutoff. The PAW datasets are VASP's Cl_h, H_GW and Si, whose projectors are applied in real space on slabs. Structures were converged on r²SCAN+rVV10's own forces, to 0.03 eV/Å unless a doubt says otherwise, by our optimiser, in which a learned potential only chooses the next point. Each energy is then a single point from a fresh start, with its total moment held at a whole number. Where a closed shell on a slab had orbitals that polarise easily, or a narrow gap, a start with opposed moments was tried too, and a triplet if that won, if the gap was narrow or, in r²SCAN+rVV10, if one atom had filled and empty levels close together. A molecule with a small gap was tried at other total moments. Other methods began from r²SCAN+rVV10's moments, and on a slab kept an open shell's total. The lowest state is given, and that search can miss a lower one. The values in HSE06-D3(BJ), rev-vdW-DF2 and RPBE are such single points on r²SCAN+rVV10's structures, and not those methods' own minima or saddles. RPBE has no dispersion term, so can put a state that dispersion binds, as it does a large adsorbed molecule, far too high. Short launches in RPBE start each run, seed its spins, and print the charges of r²SCAN+rVV10's orbitals, which they then hold still. Their energies and forces, of which VASP can warn, aren't used.", "search": "Paths were searched with the potential PET-MAD (PET-MAD-S 1.6, learned from r²SCAN without spin), with D3(BJ) added. From 4 choices of reacting atoms it relaxed 100 poses with the bonds half made, tried to climb from 11 of them to saddles, and drove the bonds from 10 other starts, and found 10 paths, repeats included. The choices were of these sorts: SiCl₃ goes to the Si adatom and Cl to the Si rest atom; SiCl₃ goes to the Si rest atom and Cl to the Si adatom. 3 of the lowest paths were then tried in DFT. The record gives one that runs downhill from the gas if there is one, and otherwise the lowest, preferring those without side reactions. Each saddle has a negative curvature in DFT, and was followed down on both sides. A lower path, or another reaction altogether, may exist. Any barrier between the gas and the path's start wasn't searched for in DFT.", "zero_point_terms": "They are harmonic, from the vibrations of 16 atoms at and around the reacting bonds, with all the others held. Each is for r²SCAN+rVV10's own states, and needn't suit a method whose value is between others. DFT's are from central differences of 0.03 Å, which soften the turning of an X–H, so that a free H₂'s or HF's reads up to about 200i cm⁻¹. "}, "known_errors": ["This sort of step missed our check against measurements. Against 3 measured activation energies of hydrides' and HCl's sticking on Si(001) and Ge(001), with zero-point terms added and the lowest of our mechanisms for each, r²SCAN+rVV10 was off by 0.33 eV on average (98% of their mean size), and too low in each. On the same structures the error was 0.26 eV (77%) in HSE06-D3(BJ), 0.21 eV (62%) in rev-vdW-DF2, 0.19 eV (57%) in RPBE. An apparent activation energy of sticking is only a rough measure of the saddle's energy from the gas. These checks, and any counts of repeated searches, are from calculations in our DFT code, another code. On our DFT code's structures for 81 cases, VASP's barriers and energies differed from that code's by a mean 0.016 eV in r²SCAN+rVV10 (1.4% of their mean size), by 0.009 eV or less in HSE06-D3(BJ) and RPBE (under 1%), and by 0.031 eV in rev-vdW-DF2 (3%). In the 38 quickest of 64 cases that were repeated whole, r²SCAN+rVV10's values differed by a median 0.013 eV (1%). But three of those searches ended with another path or site, and had values up to fourfold, or 1.5 eV, apart.", "In 94 random steps of this kind, a second search with two to four times the tries found a path more than 0.1 eV lower, or one with no barrier, in 6, where barriers averaged 1.0 eV. Six slower ones hadn't ended, and neither search can find a mechanism that wasn't among its routes.", "In our DFT code, a finer k-mesh moved barriers and reaction energies by under 0.01 eV on average (under 1%), and by 0.17 eV at most.", "Energies are electronic ones, extrapolated to no smearing, with no zero-point, thermal or entropy terms and no spin–orbit coupling. They hold for this slab and coverage, and the slab's size wasn't varied for this case."], "doubts": ["Some of these results are doubtful; see the notes after them."], "reacting_bonds": {"site_and_mechanism": "SiCl₃ goes to the Si rest atom and Cl to the Si adatom", "bonds_to_form": ["Si112–Si3", "Cl113–Si110"], "bonds_to_break": ["Si112–Cl113"], "bonds_free_to_break_or_stay": ["Si110–Si4"]}, "outcome": "Two saddles were found on the path.", "values": [{"quantity": "barrier", "definition": "The energy of saddle 2 less that of the adsorbed complex. It's the path's largest rise from a minimum to a later saddle. The path itself starts 0.15 eV above the latter, and no barrier between those two was calculated. In HSE06-D3(BJ) and rev-vdW-DF2, another of the path's saddles or minima gives a larger value, which is the one given.", "eV": {"r²SCAN+rVV10": 0.35, "HSE06-D3(BJ)": 0.3, "rev-vdW-DF2": 0.28, "RPBE": 0.58}, "agreement": "The slab's 3 methods with dispersion span 0.07 eV, or 20% of r²SCAN+rVV10's value.", "zero_point_term_to_add_eV": {"r²SCAN+rVV10": -0.01}}, {"quantity": "saddle's energy from the gas", "definition": "The energy of saddle 2 less that of the reactants apart. It's negative where the saddle lies below the gas's level. In HSE06-D3(BJ) and rev-vdW-DF2, another of the path's saddles or minima gives a larger value, which is the one given.", "eV": {"r²SCAN+rVV10": -0.15, "HSE06-D3(BJ)": -0.38, "rev-vdW-DF2": -0.26, "RPBE": 0.82}, "agreement": "The slab's 3 methods with dispersion agree on the sign, and span 0.23 eV, or 153% of r²SCAN+rVV10's value. RPBE, without dispersion, has the opposite sign to r²SCAN+rVV10.", "zero_point_term_to_add_eV": {"r²SCAN+rVV10": 0.0}}, {"quantity": "reverse barrier", "definition": "The energy of saddle 2 less that of the path's end. It's the largest such rise on the way back from the path's end. In HSE06-D3(BJ) and rev-vdW-DF2, another of the path's saddles or minima gives a larger value, which is the one given.", "eV": {"r²SCAN+rVV10": 2.22, "HSE06-D3(BJ)": 2.35, "rev-vdW-DF2": 2.02, "RPBE": 2.2}, "agreement": "The slab's 3 methods with dispersion span 0.33 eV, or 15% of r²SCAN+rVV10's value.", "zero_point_term_to_add_eV": {"r²SCAN+rVV10": -0.04}}, {"quantity": "largest rise", "definition": "Each method's own largest rise from one state to a later one, between the reactants and the products, among the states that it calculated. In r²SCAN+rVV10 it's from the adsorbed complex to saddle 2.", "eV": {"r²SCAN+rVV10": 0.35, "HSE06-D3(BJ)": 0.3, "rev-vdW-DF2": 0.28, "RPBE": 0.82}, "agreement": "The slab's 3 methods with dispersion span 0.07 eV, or 20% of r²SCAN+rVV10's value.", "zero_point_term_to_add_eV": {"r²SCAN+rVV10": -0.01}}, {"quantity": "adsorption energy", "definition": "The energy of the adsorbed complex less that of the reactants apart. It's negative where the gas binds, before it reacts. Only places near the reacting sites were searched.", "eV": {"r²SCAN+rVV10": -0.51, "HSE06-D3(BJ)": -0.68, "rev-vdW-DF2": -0.54, "RPBE": 0.24}, "agreement": "The slab's 3 methods with dispersion agree on the sign, and span 0.17 eV, or 33% of r²SCAN+rVV10's value. RPBE, without dispersion, has the opposite sign to r²SCAN+rVV10.", "zero_point_term_to_add_eV": {"r²SCAN+rVV10": 0.01}}, {"quantity": "reaction energy", "definition": "The energy of the path's end less that of the reactants apart. It's negative where the step releases energy. The product is the minimum in which this path ends, and may not be the lowest.", "eV": {"r²SCAN+rVV10": -2.37, "HSE06-D3(BJ)": -2.73, "rev-vdW-DF2": -2.28, "RPBE": -1.38}, "agreement": "The slab's 3 methods with dispersion agree on the sign, and span 0.45 eV, or 19% of r²SCAN+rVV10's value. RPBE, without dispersion, has the same sign as r²SCAN+rVV10.", "zero_point_term_to_add_eV": {"r²SCAN+rVV10": 0.04}}], "rate_constants": {"about": "log₁₀ of rates in s⁻¹ over one saddle at one site, by harmonic transition-state theory. Each takes its method's energies, and r²SCAN+rVV10's quantum vibrations of the atoms that the zero-point terms cover, with those under 50 cm⁻¹ raised to that. The spread is that of the methods with dispersion. It isn't the whole error, since tunnelling, other paths, anharmonic motion and the other atoms' entropy are left out. None is given where a barrier is too low for the theory, or from a molecule that the method binds by under 3kT. They haven't been checked against measurements, and aren't rates of growth or etching.", "tables": [{"of": "From the gas over saddle 2. It's for a free site and an ideal gas at 1 Torr, and holds while adsorbed molecules mostly desorb again. None is given where they would mostly fill the site. In rev-vdW-DF2 another saddle or minimum gives a larger rise, so there the step is probably slower.", "rates": [{"celsius": 400, "log10_per_second": {"r²SCAN+rVV10": 1.8, "HSE06-D3(BJ)": 3.6, "rev-vdW-DF2": 3.1, "RPBE": -5.5}, "spread_in_decades": 1.8}, {"celsius": 600, "log10_per_second": {"r²SCAN+rVV10": 1.8, "HSE06-D3(BJ)": 3.2, "rev-vdW-DF2": 2.8, "RPBE": -3.9}, "spread_in_decades": 1.4}, {"celsius": 800, "log10_per_second": {"r²SCAN+rVV10": 1.8, "HSE06-D3(BJ)": 2.9, "rev-vdW-DF2": 2.6, "RPBE": -2.8}, "spread_in_decades": 1.1}, {"celsius": 1000, "log10_per_second": {"r²SCAN+rVV10": 1.8, "HSE06-D3(BJ)": 2.8, "rev-vdW-DF2": 2.5, "RPBE": -2.1}, "spread_in_decades": 1.0}]}, {"of": "From the adsorbed complex over saddle 2. The molecule can desorb instead, so this doesn't rank gases by how readily they react. In rev-vdW-DF2 another saddle or minimum gives a larger rise, so there the step is probably slower.", "rates": [{"celsius": 400, "log10_per_second": {"r²SCAN+rVV10": 9.1, "HSE06-D3(BJ)": 9.6, "rev-vdW-DF2": 10.2, "RPBE": null}, "spread_in_decades": 1.1}, {"celsius": 600, "log10_per_second": {"r²SCAN+rVV10": 9.7, "HSE06-D3(BJ)": 10.1, "rev-vdW-DF2": 10.5, "RPBE": null}, "spread_in_decades": 0.8}, {"celsius": 800, "log10_per_second": {"r²SCAN+rVV10": 10.1, "HSE06-D3(BJ)": 10.4, "rev-vdW-DF2": 10.7, "RPBE": null}, "spread_in_decades": 0.6}, {"celsius": 1000, "log10_per_second": {"r²SCAN+rVV10": 10.3, "HSE06-D3(BJ)": 10.6, "rev-vdW-DF2": 10.9, "RPBE": null}, "spread_in_decades": 0.6}]}, {"of": "Backwards from the path's end over saddle 2. In rev-vdW-DF2 another saddle or minimum gives a larger rise, so there the step is probably slower.", "rates": [{"celsius": 400, "log10_per_second": {"r²SCAN+rVV10": -4.0, "HSE06-D3(BJ)": -4.9, "rev-vdW-DF2": -2.0, "RPBE": -3.8}, "spread_in_decades": 2.9}, {"celsius": 600, "log10_per_second": {"r²SCAN+rVV10": -0.2, "HSE06-D3(BJ)": -0.9, "rev-vdW-DF2": 1.4, "RPBE": -0.1}, "spread_in_decades": 2.3}, {"celsius": 800, "log10_per_second": {"r²SCAN+rVV10": 2.2, "HSE06-D3(BJ)": 1.6, "rev-vdW-DF2": 3.5, "RPBE": 2.3}, "spread_in_decades": 1.9}, {"celsius": 1000, "log10_per_second": {"r²SCAN+rVV10": 3.8, "HSE06-D3(BJ)": 3.3, "rev-vdW-DF2": 4.9, "RPBE": 3.9}, "spread_in_decades": 1.6}]}]}, "notes": ["The first search's path had its top at -0.15 eV from the reactants apart in r²SCAN+rVV10, and a saddle at which none of the step's bonds was clearly changing. So the search was repeated from another seed. That gave a path whose saddles and end reach -0.15 eV, and whose last energy, with any further reactions, is -2.37 eV. It was less sound or not clearly better, so this record gives the first. The first's last energy is -2.37 eV.", "HSE06-D3(BJ)'s exact exchange is on VASP's coarser grid (PRECFOCK = Fast). "], "states": {"about": "All of these are r²SCAN+rVV10's, unless a key names another method. An atom's number is its place in the cell, and a bonded neighbour is any atom within about 1.3 times the sum of the covalent radii, which at a saddle can be a mere contact. Energies count from the surface before the step, with any arriving gas far away. An imaginary wavenumber is from DFT's curvature along a direction that the optimiser's model gave, so its size is roughly a lower limit. A slab's gap and edges are those of the whole thin slab at its k-points, surface states and underside included, so they aren't the material's own. Those points omit Γ, so they can overstate even the slab's gap, and serve only to compare states. Where a molecule has no bound empty level, its LUMO is a state of its box. The dipole is the whole cell's, and is positive where its positive end is on top. Bader's charges are left out where their basins were doubtful, and on a slab with covalent bonds between like atoms, where their signs can mislead. Hirshfeld's are on another scale, and are usually several times smaller. ", "in_order": [{"state": "the surface before the step", "is": "a minimum", "lengths_Å": {"Si110–Si4": 2.47}, "bonded_neighbours_Å": {"Si3": "Si17 2.35, Si15 2.35, Si14 2.35", "Si4": "Si16 2.39, Si13 2.40, Si18 2.40, Si110 2.47", "Si110": "Si16 2.40, Si2 2.47, Si4 2.47, Si6 2.47"}, "hirshfeld_charges_e": {"Si3": -0.12, "Si4": 0.02, "Si110": 0.06}, "gap_eV": {"r²SCAN+rVV10": 0.78, "HSE06-D3(BJ)": 1.11}, "band_edges_from_the_vacuum_eV": {"r²SCAN+rVV10": {"highest_filled": -5.12, "lowest_empty": -4.34}, "HSE06-D3(BJ)": {"highest_filled": -5.26, "lowest_empty": -4.16}}, "dipole_e_Å": -0.23}, {"state": "the arriving gas", "is": "a molecule of SiCl₄", "lengths_Å": {"Si112–Cl113": 2.02}, "bonded_neighbours_Å": {"Si112": "Cl113 2.02, Cl114 2.02, Cl115 2.02, Cl116 2.02", "Cl113": "Si112 2.02"}, "hirshfeld_charges_e": {"Si112": 0.34, "Cl113": -0.09}, "homo_lumo_gap_eV": {"r²SCAN+rVV10": 7.12, "HSE06-D3(BJ)": 7.91}}, {"state": "the adsorbed complex", "is": "a minimum off the path, the lowest that was found with the gas whole, which may lie at another site", "energy_eV": -0.51, "lengths_Å": {"Si112–Cl113": 2.02, "Cl116–Si8": 3.75, "Cl114–Si11": 3.76}, "bonded_neighbours_Å": {"Si8": "Si18 2.35, Si22 2.35, Si20 2.35", "Si11": "Si24 2.35, Si13 2.35, Si21 2.35", "Si112": "Cl115 2.02, Cl116 2.02, Cl114 2.02, Cl113 2.02", "Cl113": "Si112 2.02", "Cl114": "Si112 2.02", "Cl116": "Si112 2.02"}, "hirshfeld_charges_e": {"Si8": -0.12, "Si11": -0.12, "Si112": 0.34, "Cl113": -0.06, "Cl114": -0.06, "Cl116": -0.06}, "gap_eV": {"r²SCAN+rVV10": 0.76, "HSE06-D3(BJ)": 1.08}, "dipole_e_Å": -0.19}, {"state": "the path's start", "is": "a minimum", "energy_eV": -0.36, "lengths_Å": {"Si112–Si3": 3.93, "Cl113–Si110": 4.37, "Si112–Cl113": 2.02, "Si110–Si4": 2.47}}, {"state": "saddle 1", "is": "a saddle", "energy_eV": -0.15, "lengths_Å": {"Si112–Si3": 2.96, "Cl113–Si110": 4.32, "Si112–Cl113": 2.06, "Si110–Si4": 2.47}, "angles_deg": {"Cl113–Si112–Si3": 82, "Si112–Cl113–Si110": 95, "Si4–Si110–Cl113": 155}, "bonded_neighbours_Å": {"Si3": "Si17 2.35, Si15 2.35, Si14 2.35", "Si4": "Si16 2.39, Si13 2.40, Si18 2.40, Si110 2.47", "Si110": "Si16 2.41, Si2 2.46, Si6 2.47, Si4 2.47", "Si112": "Cl113 2.06, Cl116 2.06, Cl115 2.06, Cl114 2.08", "Cl113": "Si112 2.06"}, "hirshfeld_charges_e": {"Si3": -0.09, "Si4": 0.02, "Si110": 0.07, "Si112": 0.3, "Cl113": -0.09}, "gap_eV": {"r²SCAN+rVV10": 0.77, "HSE06-D3(BJ)": 1.1}, "dipole_e_Å": -0.72}, {"state": "intermediate 1", "is": "a minimum", "energy_eV": -0.23, "lengths_Å": {"Si112–Si3": 2.55, "Cl113–Si110": 4.17, "Si112–Cl113": 2.13, "Si110–Si4": 2.47}}, {"state": "saddle 2", "is": "a saddle", "energy_eV": -0.15, "lengths_Å": {"Si112–Si3": 2.49, "Cl113–Si110": 3.55, "Si112–Cl113": 2.2, "Si110–Si4": 2.46}, "angles_deg": {"Cl113–Si112–Si3": 86, "Si112–Cl113–Si110": 112, "Si4–Si110–Cl113": 157}, "bonded_neighbours_Å": {"Si3": "Si15 2.34, Si14 2.35, Si17 2.36, Si112 2.49", "Si4": "Si16 2.39, Si18 2.40, Si13 2.40, Si110 2.46", "Si110": "Si16 2.42, Si2 2.45, Si4 2.46, Si6 2.46", "Si112": "Cl115 2.09, Cl114 2.11, Cl113 2.20, Cl116 2.20, Si3 2.49", "Cl113": "Si112 2.20"}, "hirshfeld_charges_e": {"Si3": -0.02, "Si4": 0.02, "Si110": 0.1, "Si112": 0.25, "Cl113": -0.15}, "gap_eV": {"r²SCAN+rVV10": 0.79, "HSE06-D3(BJ)": 1.12}, "dipole_e_Å": -1.0}, {"state": "the path's end", "is": "a minimum", "energy_eV": -2.37, "lengths_Å": {"Si112–Si3": 2.34, "Cl113–Si110": 2.07, "Si112–Cl113": 4.6, "Si110–Si4": 2.45}, "bonded_neighbours_Å": {"Si3": "Si15 2.34, Si17 2.34, Si14 2.34, Si112 2.34", "Si4": "Si16 2.37, Si13 2.41, Si18 2.41, Si110 2.45", "Si110": "Cl113 2.07, Si4 2.45, Si2 2.46, Si6 2.46, Si16 2.65", "Si112": "Cl115 2.05, Cl114 2.05, Cl116 2.05, Si3 2.34", "Cl113": "Si110 2.07"}, "hirshfeld_charges_e": {"Si3": -0.02, "Si4": 0.0, "Si110": 0.11, "Si112": 0.26, "Cl113": -0.12}, "gap_eV": {"r²SCAN+rVV10": 0.7, "HSE06-D3(BJ)": 1.01}, "dipole_e_Å": -0.42}]}, "structures": {"about": "Positions in Å of the reacting groups and the atoms that hold them, with the vacuum along +z. The slab is periodic in its plane, so two bonded atoms may be printed a cell apart. The minima and saddles are r²SCAN+rVV10's.", "the path's start": "Si2 8.93 0.09 17.57; Si3 5.54 1.92 18.10; Si4 12.09 1.92 17.57; Si6 8.93 3.75 17.57; Si13 13.24 -0.12 17.05; Si14 6.59 0.11 17.04; Si15 3.46 1.92 17.04; Si16 9.98 1.92 16.45; Si17 6.59 3.73 17.04; Si18 13.24 3.97 17.05; Si110 9.98 1.92 18.85; Si112 5.81 2.16 22.02; Cl113 6.73 0.47 21.40; Cl114 5.97 2.28 24.03; Cl115 6.70 3.79 21.21; Cl116 3.84 2.12 21.53", "saddle 1": "Si2 8.94 0.10 17.57; Si3 5.55 1.92 18.06; Si4 12.10 1.93 17.57; Si6 8.94 3.75 17.57; Si13 13.24 -0.12 17.06; Si14 6.60 0.09 17.04; Si15 3.43 1.93 17.04; Si16 9.99 1.93 16.45; Si17 6.60 3.76 17.04; Si18 13.24 3.97 17.06; Si110 9.99 1.93 18.85; Si112 5.55 1.94 21.02; Cl113 6.53 0.14 20.73; Cl114 5.55 1.95 23.10; Cl115 6.61 3.68 20.71; Cl116 3.51 1.98 20.73", "saddle 2": "Si2 8.97 0.10 17.55; Si3 5.51 1.89 17.97; Si4 12.11 1.93 17.57; Si6 8.95 3.74 17.60; Si13 13.23 -0.13 17.05; Si14 6.63 0.05 17.03; Si15 3.37 1.94 17.02; Si16 10.00 1.94 16.44; Si17 6.61 3.78 17.07; Si18 13.23 3.98 17.05; Si110 10.01 1.90 18.85; Si112 5.47 1.92 20.46; Cl113 7.12 0.48 20.36; Cl114 5.17 1.36 22.47; Cl115 6.36 3.79 20.68; Cl116 3.30 2.27 20.30", "the path's end": "Si2 9.01 0.17 17.65; Si3 5.55 1.92 17.73; Si4 12.01 1.92 17.64; Si6 9.01 3.68 17.65; Si13 13.20 -0.10 17.08; Si14 6.69 0.01 17.02; Si15 3.33 1.92 17.00; Si16 9.99 1.92 16.40; Si17 6.69 3.84 17.02; Si18 13.20 3.94 17.07; Si110 10.00 1.92 19.05; Si112 5.53 1.93 20.07; Cl113 10.01 1.93 21.12; Cl114 6.48 0.28 20.83; Cl115 6.46 3.59 20.83; Cl116 3.61 1.91 20.80"}, "notes_on_the_results": {"doubts": ["At saddle 2 none of the step's own bonds is clearly forming or breaking: each is either well beyond a bond's length or little changed by the unstable mode, in which Cl113 moves most. So it's either a very loose saddle or that of another motion on the way, such as a group's turning. Values that rest on it are this path's, and a better path may lie lower."]}, "run_times": ["relaxations with the learned potential PET-MAD and D3(BJ) (111 atoms): 51 s on 8 vCPUs (AMD EPYC).", "search for the step's paths with the learned potential PET-MAD and D3(BJ), 2 runs (116 atoms): 2,010 to 2,968 s each on 16 vCPUs (AMD EPYC, Intel Xeon).", "r²SCAN+rVV10 relaxation in VASP, with the learned potential PET-MAD choosing the steps, 7 runs (111 to 116 atoms): 1,472 to 6,048 s each on 32 vCPUs (AMD EPYC, Intel Xeon).", "r²SCAN+rVV10 single point in VASP, after a rough start in RPBE, 18 runs (111 to 116 atoms): 468 to 1,394 s each on 32 vCPUs (AMD EPYC, Intel Xeon).", "r²SCAN+rVV10 relaxation of a molecule in VASP, with the learned potential PET-MAD choosing the steps (5 atoms): 132 s on 8 vCPUs (Intel Xeon).", "r²SCAN+rVV10 single point of a molecule in VASP, after a rough start in RPBE (5 atoms): 116 s on 8 vCPUs (Intel Xeon).", "r²SCAN+rVV10 search for saddles and their ends in VASP, with the learned potential PET-MAD choosing the steps, 2 runs (116 atoms): 23,965 to 39,443 s each on 32 vCPUs (AMD EPYC).", "rev-vdW-DF2 single point of a molecule in VASP, after a rough start in RPBE (5 atoms): 58 s on 8 vCPUs (AMD EPYC).", "RPBE single point of a molecule in VASP, after a rough start in RPBE (5 atoms): 25 s on 8 vCPUs (AMD EPYC).", "HSE06-D3(BJ) single point of a molecule in VASP, after a rough start in RPBE (5 atoms): 33 s on 8 vCPUs (AMD EPYC).", "rev-vdW-DF2 single point in VASP, after a rough start in RPBE, 8 runs (111 to 116 atoms): 384 to 535 s each on 32 vCPUs (AMD EPYC, Intel Xeon).", "RPBE single point in VASP, after a rough start in RPBE, 8 runs (111 to 116 atoms): 174 to 345 s each on 32 vCPUs (AMD EPYC, Intel Xeon).", "HSE06-D3(BJ) single point in VASP, after a rough start in RPBE, 8 runs (111 to 116 atoms): 2,100 to 8,147 s each on 32 vCPUs (AMD EPYC, Intel Xeon).", "r²SCAN+rVV10 force constants by finite differences in VASP, 8 runs (111 to 116 atoms): 9,154 to 31,958 s each on 32 vCPUs (AMD EPYC, Intel Xeon).", "r²SCAN+rVV10 force constants by finite differences in VASP (5 atoms): 786 s on 8 vCPUs (AMD EPYC)."]}